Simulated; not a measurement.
{"formula": "Cu4Zn8In", "space_group": "I4/mmm", "property": "optical response and colour of a metal", "method": {"name": "r²SCAN", "program": "dft", "known_error": "In our tests on 21 metals, its reflectance near 633 nm missed the measured one by 4 percentage points in the median, but by 19 to 28 in copper, TiN and AuAl₂, and in an earlier test by 38 in VN."}, "notes": ["The spectrum is that of independent particles, without local fields or spin–orbit coupling. The free electrons' damping isn't calculated, but taken as 0.1 eV. The transitions between bands are smeared by 0.1 eV, and their lifetimes, which would smooth peaks and dips, are left out.", "A reflectance is a flat surface's at normal incidence, and the colour is that of its mirror reflection in daylight. They and ε are means over polarisations. The film is free-standing and has that mean ε, and the sunlight is AM1.5G. The sphere is far smaller than the wavelength, and a value for a range is a mean over photon energy.", "r²SCAN puts the filled d bands of Cu too high, so any transitions from them begin too low, in a true metal by some tenths of an eV.", "The lowest plasmon is taken as the first energy at which ε₁ rises through zero with an ε₂ under 2, or under 5 if that zero is sharp. The strongest peak of energy loss can lie far higher. Over 8 eV ε₁ often grazes zero, so the plasmon can be many eV wide, and another zero could have counted. Its energy hasn't been tested against measurement."], "structure": {"cell": {"a": 8.555, "c": 5.019}, "sites": [["Cu", "8f", 0.25, 0.25, 0.25], ["Zn", "8i", 0.3463, 0, 0], ["Zn", "8j", 0.2761, 0.5, 0], ["In", "2a", 0, 0, 0]], "relaxed_in": "r²SCAN", "starting_structure": "a calculated one from the Alexandria database"}, "values": {"unscreened_plasma_energy_of_free_electrons_eV": 6.14, "least_unscreened_plasma_energy_over_polarisations_eV": 6.06, "polarisation_of_plasmon_and_onset": "none, as they are those of the mean ε", "lowest_plasmon_eV": 12.53, "interband_onset_eV": null, "reflectance_percent": {"450 nm": 80, "550 nm": 79, "633 nm": 81, "650 nm": 81}, "permittivity_at_633_nm": {"ε1": -30, "ε2": 23}, "interband_ε2": {"0.5 eV": 109, "0.75 eV": 111, "1 eV": 102, "1.25 eV": 65, "1.5 eV": 44, "2 eV": 22, "3 eV": 8.3, "5 eV": 4.3}, "plasmonic_quality_−ε1/ε2_at_633_nm": 1.3, "colour_CIELAB": {"L*": 92, "a*": 1, "b*": 0, "C*": 1}, "sunlight_absorbed_by_an_opaque_piece_percent": 19, "daylight_through_a_10_nm_film_percent": 15, "width_of_hyperbolic_range_eV": 0.0, "absorption_of_a_small_sphere_in_water_um2_per_um3": {"400 to 700 nm": 8.4, "700 to 1350 nm": 1.6}, "mean_interband_ε2_from_800_to_2500_nm": 88}, "ground_state": {"method": "r²SCAN", "program": "dft", "energy_above_hull_meV_per_atom": 66, "magnetic_order": "none"}, "notes_on_the_results": {"notes": ["The free electrons' plasma energy is 6.14 eV (6.1 across c and 6.3 along c). With the transitions between bands, the lowest plasmon lies at 12.53 eV, where the mean ε₁ rises through zero and ε₂, with the free electrons' part, is 0.90.", "The mean ε₂ of the transitions between bands is already over 1 at 0.3 eV, the lowest energy that is looked at, so no onset is given. A clear window, in which it stays under 1 just above the plasmon, is looked for only where the plasmon lies under 5 eV.", "The absorption of a small sphere of it in water has no strong, clear peak between 0.5 and 5 eV, but rises to 96 μm² per μm³ by 5 eV. The sphere's plasmon needs ε₁ near −3.5 and a small ε₂."]}, "run_times": {"this_property": ["r²SCAN single point with independent-particle optics (13 atoms, 320 k-points, 80-point k-mesh for the optics, 151 bands, k·p interpolation between the k-points): 1.8 min on 4 vCPUs (Intel Xeon)."]}}